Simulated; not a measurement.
{"formula": "MnHf(AsO4)2", "space_group": "I-4m2", "property": "infrared spectrum", "method": {"name": "r²SCAN+U (U = 1.7 eV on Mn), from the harmonic vibrations at Γ and the Born charges, with those charges from Berry phases, and with the electronic permittivity in HSE06", "program": "dft", "known_error": "In our tests of r²SCAN on 200 measured infrared and Raman lines of 41 crystals, half of the frequencies were within 1.6% and nine in ten within 7%, soft ones worst, but no intensity was compared with a measurement; none of those tests was on a magnet."}, "notes": ["By symmetry, the optical modes are 4A1 + 2B1, seen in Raman spectra alone; 7B2 + 9E, seen in both Raman and infrared spectra; and 2A2, seen in neither.", "Only a few kinds of bond are examined in naming a mode's motion, so it may also stretch others.", "The magnetic order has less symmetry than the atoms, and the modes are averaged over its domains, so any splitting that it causes is left out.", "The lines are at their harmonic, transverse frequencies. Stability away from Γ wasn't calculated. Intensities are areas, averaged over directions and for a mole of the formula as it's written. A relative one has the largest as 100, and is null where symmetry forbids the line. Brackets give the direction of the field that is absorbed. Only the main shares of the kinetic energy are given.", "The values leave out spin–orbit coupling.", "The remaining notes are on the crystal's structure and ground state.", "In our tests on oxides of divalent Mn or Ni, the gap in r²SCAN with a U was mostly too narrow, by up to 1.8 eV.", "r²SCAN+U can choose the wrong magnetic order, or give one to a crystal that really has none."], "caution": "Some of these results are doubtful; see the notes after them.", "structure": {"cell": {"a": 6.764, "c": 6.135}, "sites": [["Mn", "2a", 0, 0, 0], ["Hf", "2c", 0, 0.5, 0.25], ["As", "2b", 0, 0, 0.5], ["As", "2d", 0, 0.5, 0.75], ["O", "8i", 0.192, 0, 0.6741], ["O", "8i", 0.3174, 0, 0.0615]], "relaxed_in": "r²SCAN+U (U = 1.7 eV on Mn)", "starting_structure": "a calculated one from the Alexandria database"}, "values": {"infrared_active_lines": 16, "strongest_line_cm-1": 783, "its_intensity_km_per_mol": 3225, "total_intensity_km_per_mol": 8651, "highest_polar_longitudinal_frequency_cm-1": 941, "lines": [{"frequency_cm-1": 92, "symmetry": "A2", "relative_intensity": null, "raman_active": false, "kinetic_energy": "O 100%", "motion": "turns AsO₄ groups"}, {"frequency_cm-1": 136, "symmetry": "E (⊥ c)", "relative_intensity": 0, "raman_active": true, "kinetic_energy": "As 44%, Mn 21%, Hf 20%"}, {"frequency_cm-1": 150, "symmetry": "B2 (∥ c)", "relative_intensity": 0, "raman_active": true, "kinetic_energy": "Mn 55%, Hf 35%"}, {"frequency_cm-1": 151, "symmetry": "E (⊥ c)", "relative_intensity": 0, "raman_active": true, "kinetic_energy": "O 83%", "motion": "turns AsO₄ groups"}, {"frequency_cm-1": 200, "symmetry": "E (⊥ c)", "relative_intensity": 32, "raman_active": true, "kinetic_energy": "O 28%, Mn 28%, Hf 26%"}, {"frequency_cm-1": 220, "symmetry": "B1", "relative_intensity": null, "raman_active": true, "kinetic_energy": "O 100%", "motion": "bends AsO₄ groups"}, {"frequency_cm-1": 225, "symmetry": "A2", "relative_intensity": null, "raman_active": false, "kinetic_energy": "O 100%", "motion": "turns AsO₄ groups"}, {"frequency_cm-1": 226, "symmetry": "B2 (∥ c)", "relative_intensity": 33, "raman_active": true, "kinetic_energy": "O 39%, Mn 27%, Hf 25%", "motion": "stretches Mn–O and Hf–O"}, {"frequency_cm-1": 250, "symmetry": "E (⊥ c)", "relative_intensity": 3, "raman_active": true, "kinetic_energy": "O 35%, Mn 31%, As 25%"}, {"frequency_cm-1": 268, "symmetry": "B2 (∥ c)", "relative_intensity": 0, "raman_active": true, "kinetic_energy": "As 60%, O 33%", "motion": "shifts AsO₄ groups"}, {"frequency_cm-1": 315, "symmetry": "E (⊥ c)", "relative_intensity": 16, "raman_active": true, "kinetic_energy": "O 61%, As 36%", "motion": "bends AsO₄ groups"}, {"frequency_cm-1": 330, "symmetry": "E (⊥ c)", "relative_intensity": 5, "raman_active": true, "kinetic_energy": "O 98%", "motion": "turns AsO₄ groups"}, {"frequency_cm-1": 358, "symmetry": "B1", "relative_intensity": null, "raman_active": true, "kinetic_energy": "O 100%", "motion": "bends AsO₄ groups"}, {"frequency_cm-1": 372, "symmetry": "A1", "relative_intensity": null, "raman_active": true, "kinetic_energy": "O 100%", "motion": "bends AsO₄ groups"}, {"frequency_cm-1": 436, "symmetry": "B2 (∥ c)", "relative_intensity": 17, "raman_active": true, "kinetic_energy": "O 55%, As 41%", "motion": "bends AsO₄ groups"}, {"frequency_cm-1": 438, "symmetry": "E (⊥ c)", "relative_intensity": 0, "raman_active": true, "kinetic_energy": "O 87%", "motion": "bends AsO₄ groups"}, {"frequency_cm-1": 511, "symmetry": "A1", "relative_intensity": null, "raman_active": true, "kinetic_energy": "O 100%", "motion": "bends AsO₄ groups"}, {"frequency_cm-1": 515, "symmetry": "B2 (∥ c)", "relative_intensity": 5, "raman_active": true, "kinetic_energy": "O 80%, As 19%", "motion": "bends AsO₄ groups"}, {"frequency_cm-1": 783, "symmetry": "E (⊥ c)", "relative_intensity": 100, "raman_active": true, "kinetic_energy": "O 82%, As 18%", "motion": "stretches As–O antisymmetrically"}, {"frequency_cm-1": 829, "symmetry": "E (⊥ c)", "relative_intensity": 13, "raman_active": true, "kinetic_energy": "O 84%, As 16%", "motion": "stretches As–O antisymmetrically"}, {"frequency_cm-1": 847, "symmetry": "A1", "relative_intensity": null, "raman_active": true, "kinetic_energy": "O 100%", "motion": "stretches As–O symmetrically"}, {"frequency_cm-1": 851, "symmetry": "B2 (∥ c)", "relative_intensity": 43, "raman_active": true, "kinetic_energy": "O 82%, As 18%", "motion": "stretches As–O antisymmetrically"}, {"frequency_cm-1": 883, "symmetry": "B2 (∥ c)", "relative_intensity": 0, "raman_active": true, "kinetic_energy": "O 85%, As 15%", "motion": "stretches As–O antisymmetrically"}, {"frequency_cm-1": 927, "symmetry": "A1", "relative_intensity": null, "raman_active": true, "kinetic_energy": "O 100%", "motion": "stretches As–O symmetrically"}]}, "ground_state": {"method": "r²SCAN+U", "program": "dft", "energy_above_hull_meV_per_atom": 6, "magnetic_order": "antiferromagnetic"}, "notes_on_the_results": {"notes": ["Those differ slightly, which adds to the error of any difference between the runs, and can by itself fail a check.", "The field's k-mesh was a little too coarse. So HSE06's response is corrected by half of the change that PBEsol+U shows from that mesh to a converged one, since HSE06's electronic permittivity changed by about that share in our tests. Uncorrected, the mean electronic permittivity is 3.57. In our tests HSE06's electronic permittivity was 5% below the measured one in MnO, and 7 to 25% below PBEsol+U's in four oxides.", "The Born charges, as means over directions and each element's atoms, are 2.67 for Mn, 5.37 for Hf, 3.76 for As and −1.95 for O. A line's dipole needn't follow from the mean Born charges, since their principal values run from 2.84 to 4.56 for As and from −3.59 to −1.04 for O."]}, "run_times": {"this_property": ["r²SCAN+U finite-difference Γ-point phonons with their ground state (24 atoms, 32 k-points, spin-polarised): 8.4 min on 16 vCPUs (Intel Xeon).", "r²SCAN+U single point with Berry-phase polarisation (24 atoms, 48 k-points, spin-polarised): 1.7 min on 4 vCPUs (Intel Xeon).", "r²SCAN+U single point with Berry-phase polarisation, 20 runs (24 atoms, 48 k-points, spin-polarised): 13 to 53 s each on 16 vCPUs, summing to 11 min.", "HSE06 single point (24 atoms, 16 k-points, spin-polarised): 50 s on 16 vCPUs (Intel Xeon).", "HSE06 DFPT permittivity and Born charges with their ground state (24 atoms, 16 k-points, spin-polarised): 34 min on 32 vCPUs (Intel Xeon).", "PBEsol+U single point (24 atoms, 32 k-points, spin-polarised): 25 s on 4 vCPUs (AMD EPYC).", "PBEsol+U single point (24 atoms, 144 k-points, spin-polarised): 13 s on 16 vCPUs (AMD EPYC).", "PBEsol+U single point with band energies, 2 runs (24 atoms, 144 k-points, spin-polarised): 43 s (bands at 15 k-points) and 97 s (bands at 57 k-points) on 16 vCPUs (Intel Xeon).", "PBEsol+U DFPT permittivity and Born charges with their ground state (24 atoms, 16 k-points, spin-polarised): 3.5 min on 16 vCPUs (Intel Xeon).", "PBEsol+U DFPT permittivity and Born charges with their ground state (24 atoms, 48 k-points, further k-points of its own for the field's response, spin-polarised): 83 s on 16 vCPUs (Intel Xeon).", "Together these used 26 vCPU-hours."]}}